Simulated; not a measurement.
{"formula": "CaPtO3", "space_group": "Cmcm", "property": "the elastic constants, and the bulk, shear and Young's moduli", "method": {"name": "small strains, starting from the crystal as relaxed in RPBE", "program": "our DFT code", "run_in": "RPBE", "as_run": ["Our DFT code strained the relaxed crystal, in RPBE."], "in_general": "The cell is strained slightly along each independent direction, its atoms are relaxed, and the elastic constants are read from the stresses, in the ground state's own method and magnetic order. The moduli are Hill's means for a dense polycrystal at 0 K. They say how a perfect crystal gives at first, and nothing of when it yields or breaks. Our DFT code, VASP or ABINIT gives the forces and stresses, and our own scripts fit the constants to them. Outside our DFT code they also relax the atoms, and they correct VASP's stress for its cutoff."}, "notes": ["Our DFT code strained the relaxed crystal, in RPBE."], "structure": {"cell": {"a": 3.209, "b": 10.114, "c": 7.494}, "sites": [["Ca", "4c", 0, 0.2532, 0.25], ["Pt", "4a", 0, 0, 0], ["O", "4c", 0, 0.917, 0.25], ["O", "8f", 0, 0.3732, 0.5458]], "relaxed_in": "RPBE", "starting_structure": "a measured one from the Crystallography Open Database"}, "values": {"bulk_modulus_in_GPa": 130, "shear_modulus_in_GPa": 63, "Young's_modulus_in_GPa": 163}, "notes_on_the_results": {"notes": ["Elastic constants in GPa (atoms relaxed under strains of about 1%, x along a and y in the plane of a and b): C₁₁ = 302, C₁₂ = 70.5, C₁₃ = 43.5, C₂₂ = 194, C₂₃ = 92.9, C₃₃ = 272, C₄₄ = 52.6, C₅₅ = 40.1, C₆₆ = 58.4.", "A polycrystal, by Hill's mean: bulk modulus 130 GPa, shear modulus 63.2 GPa, Young's modulus 163 GPa, Poisson's ratio 0.29."]}, "run_times": {"this_calculation": ["Our DFT code, RPBE relaxation in a fixed cell for the elastic constants, 7 runs (10 atoms, 162 k-points): from 8 s (3 steps) to 11 s (4 steps) on 4 vCPUs (AMD EPYC), summing to 66 s."]}}